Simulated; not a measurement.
{"formula": "Ca2N", "space_group": "R-3m", "property": "the elastic constants, and the bulk, shear and Young's moduli", "method": {"name": "small strains, starting from the crystal as relaxed in PBE", "program": "our DFT code", "run_in": "PBE", "as_run": ["Our DFT code strained the relaxed crystal, in PBE."], "by_quantity": ["bulk modulus: PBE, Hill's mean"], "in_general": "The cell is strained slightly along each independent direction, its atoms are relaxed, and the elastic constants are read from the stresses, in the ground state's own method and magnetic order. The moduli are Hill's means for a dense polycrystal at 0 K. They say how a perfect crystal gives at first, and nothing of when it yields or breaks. Our DFT code, VASP or ABINIT gives the forces and stresses, and our own scripts fit the constants to them. Outside our DFT code they also relax the atoms, and they correct VASP's stress for its cutoff."}, "notes": ["Our DFT code strained the relaxed crystal, in PBE."], "caution": "Some of these results are doubtful; see the notes after them.", "values": {"bulk_modulus_in_GPa": 35, "shear_modulus_in_GPa": 15, "Young's_modulus_in_GPa": 39}, "structure": {"cell": {"a": 3.604, "c": 19.256}, "sites": [["Ca", "6c", 0, 0, 0.2683], ["N", "3a", 0, 0, 0]], "relaxed_in": "PBE", "starting_structure": "a measured one from the Crystallography Open Database"}, "notes_on_the_results": {"notes": ["Elastic constants in GPa (atoms relaxed under strains of about 2%, x along a and y in the plane of a and b): C₁₁ = 101, C₁₂ = 28.1, C₁₃ = 5.6, C₃₃ = 53.5, C₄₄ = 3.3, C₁₄ = −1.3.", "A polycrystal, by Hill's mean: bulk modulus 34.5 GPa, shear modulus 15.1 GPa, Young's modulus 39.4 GPa, Poisson's ratio 0.31. The crystal is so anisotropic that the mean is only a rough guide, since Reuss's and Voigt's bounds put the shear modulus between 7.2 and 23.0 GPa."]}, "run_times": {"this_calculation": ["Our DFT code, PBE relaxation in a fixed cell for the elastic constants, 4 runs (3 atoms, 20×20×20 k-mesh): from 21 s (3 steps) to 39 s (4 steps) on 16 vCPUs (AMD EPYC), summing to 1.9 min."]}}